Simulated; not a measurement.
{"guest": "O", "face": "MnP-type RhSi(011)", "about": "O in place of Si, from the face inwards. That bears on whether it gathers at the face of a growing film of RhSi, or is buried in it. The face was cut from the crystal with a = 5.57, b = 3.11, c = 6.39 Å, with Si outermost.", "method": "Plane-wave PAW DFT in VASP 6.6.1, with its usual datasets at 450 eV. rev-vdW-DF2 made the structures, from the proposals of the learned potential PET-MAD. RPBE, BEEF-vdW and r²SCAN+rVV10 are single points on those, with all lengths scaled to each one's own lattice. The face is an ideal one, in a small cell with no other defect, and energies are electronic unless they say otherwise. The slab is Rh32Si32, 9.8 Å thick with its lowest 20 atoms held, in a cell of 0.79 nm² by 23.6 Å. Its k-mesh is 3×3 for structures and 4×4 shifted for energies, which are extrapolated from a Gaussian smearing of 0.2 eV, and have a dipole correction. The slab's runs have no spin, and each state was tested for a magnet from one start in rev-vdW-DF2. Against rev-vdW-DF2's, lengths are +0.8% in RPBE, +0.5% in BEEF-vdW, -0.5% in r²SCAN+rVV10. The guest is counted from H2O less H2, in the gas, and the atom that it replaces from solid Si, which needn't be in equilibrium with this compound.", "search": "One Si atom was replaced in each of 4 of its planes. At each site, PET-MAD relaxed 32 starts up to 1.5 Å off the site, and DFT the lowest one or two that stayed within 2.4 Å of it and left the other atoms on theirs. Any structure in which whole planes of the film had slid was set aside, even if lower, since these values are for the unfaulted film. The guest may be lower between the atoms, on top of the face, or where a neighbour has filled the site, none of which is sought here, and nor is any barrier.", "known_errors": ["Our check against measurements, mostly quoted ones, had only lone atoms in pure metals, with no halogen and only two on a lattice site. It added the interstitials' zero-point energies. For the deepest H's energy against the enthalpy of solution in the bulk, in 14 cases (H), rev-vdW-DF2 was off by a mean 0.11 eV (24% of their mean size), and by 21% in the changes between them, which met our mark. The first figure is 42% in RPBE, 52% in BEEF-vdW and 23% in r²SCAN+rVV10. For the face's state against the deepest, beside the enthalpy of segregation, in 15 cases (C, S, Si and H), rev-vdW-DF2 was off by a mean 0.29 eV (23% of their mean size), and by 56% in the changes between them, which missed our mark. The first figure is 25% in RPBE, 25% in BEEF-vdW and 30% in r²SCAN+rVV10. Those on a lattice site were off by 0.70 eV (50%) and 0.75 eV (79%), against measurements that we had marked beforehand as weak.", "In random samples, the differences between a case's states and tops moved by a mean 0.01 eV (1% of their mean size) and at most 0.10 eV, in 174 cases, with two more k-points each way in rev-vdW-DF2. Lone atoms' formation energies then moved by a mean 0.01 eV (1% of their mean size) and at most 0.14 eV, in 171 cases. The Bader charges' grid wasn't tested.", "Our DFT code, a second code with its own datasets, differed on the energies between states and tops by a mean 0.02 eV (1% of their mean size) and at most 0.14 eV, in 122 cases, and in r²SCAN+rVV10 by a mean 0.02 eV (1% of their mean size) and at most 0.15 eV, in 122 cases. It didn't repeat the formation energies.", "On lattice sites, a larger slab moved those differences in rev-vdW-DF2 by a mean 0.11 eV (13% of their mean size) and at most 0.53 eV, in 18 cases, and the formation energies by a mean 0.09 eV (5% of their mean size) and at most 0.59 eV, in 20 cases.", "Between the atoms, a larger slab moved those differences in rev-vdW-DF2 by a mean 0.08 eV (4% of their mean size) and at most 0.37 eV, in 9 cases, and the formation energies by a mean 0.05 eV (4% of their mean size) and at most 0.20 eV, in 9 cases.", "With three times the starts, on the same potential, 1 of 119 states and 1 of 15 tops were new or over 0.05 eV lower."], "sites": [{"site_under_the_outermost_atoms_Å": 0.0, "the_guest_lies": "beside or over the vacancy, rather than in it", "formation_energy_eV": {"rev-vdW-DF2": 2.27, "RPBE": 2.48, "BEEF-vdW": 2.11, "r²SCAN+rVV10": 2.33, "range": "0.37 eV, 16% of their mean size", "signs": "agree"}, "energy_over_that_at_4.2_Å_eV": {"rev-vdW-DF2": -1.6, "RPBE": -1.62, "BEEF-vdW": -1.61, "r²SCAN+rVV10": -1.62, "range": "0.02 eV, 1% of their mean size", "signs": "agree"}, "in_rev-vdW-DF2": {"move_off_the_site_Å": 0.9, "height_over_the_clean_face's_outermost_atoms_Å": -0.06, "nearest_neighbours_Å": {"Si": [1.7]}, "bader_charge_e": -1.21, "largest_move_of_a_film_atom_Å": 0.13, "it_and_its_neighbours_Å": "O 0.00 0.00 -0.06; Si -0.67 -0.93 -1.31"}}, {"site_under_the_outermost_atoms_Å": 1.4, "the_guest_lies": "beside or over the vacancy, rather than in it", "formation_energy_eV": {"rev-vdW-DF2": 2.83, "RPBE": 3.0, "BEEF-vdW": 2.62, "r²SCAN+rVV10": 2.83, "range": "0.38 eV, 13% of their mean size", "signs": "agree"}, "energy_over_that_at_4.2_Å_eV": {"rev-vdW-DF2": -1.05, "RPBE": -1.1, "BEEF-vdW": -1.1, "r²SCAN+rVV10": -1.11, "range": "0.06 eV, 6% of their mean size", "signs": "agree"}, "in_rev-vdW-DF2": {"move_off_the_site_Å": 1.4, "height_over_the_clean_face's_outermost_atoms_Å": -0.03, "nearest_neighbours_Å": {"Si": [1.7]}, "bader_charge_e": -1.24, "largest_move_of_a_film_atom_Å": 0.91, "it_and_its_neighbours_Å": "O 0.00 0.00 -0.03; Si 1.28 0.86 -0.74"}}, {"site_under_the_outermost_atoms_Å": 2.6, "the_guest_lies": "beside or over the vacancy, rather than in it", "formation_energy_eV": {"rev-vdW-DF2": 4.15, "RPBE": 4.38, "BEEF-vdW": 3.96, "r²SCAN+rVV10": 4.25, "range": "0.42 eV, 10% of their mean size", "signs": "agree"}, "energy_over_that_at_4.2_Å_eV": {"rev-vdW-DF2": 0.28, "RPBE": 0.28, "BEEF-vdW": 0.24, "r²SCAN+rVV10": 0.3, "range": "0.06 eV, 22% of their mean size", "signs": "agree"}, "in_rev-vdW-DF2": {"move_off_the_site_Å": 1.04, "height_over_the_clean_face's_outermost_atoms_Å": -2.73, "nearest_neighbours_Å": {"Si": [1.8, 1.83], "Rh": [2.12]}, "bader_charge_e": -1.38, "largest_move_of_a_film_atom_Å": 0.44, "it_and_its_neighbours_Å": "O 0.00 0.00 -2.73; Si 0.38 1.03 -4.15; Si 1.28 0.28 -1.44; Rh 1.51 -1.17 -3.64"}}, {"site_under_the_outermost_atoms_Å": 4.2, "the_guest_lies": "beside or over the vacancy, rather than in it", "formation_energy_eV": {"rev-vdW-DF2": 3.87, "RPBE": 4.1, "BEEF-vdW": 3.72, "r²SCAN+rVV10": 3.94, "range": "0.38 eV, 10% of their mean size", "signs": "agree"}, "in_rev-vdW-DF2": {"move_off_the_site_Å": 1.0, "height_over_the_clean_face's_outermost_atoms_Å": -4.13, "nearest_neighbours_Å": {"Si": [1.82, 1.84], "Rh": [2.17]}, "bader_charge_e": -1.37, "largest_move_of_a_film_atom_Å": 0.3, "it_and_its_neighbours_Å": "O 0.00 0.00 -4.13; Si -0.44 -1.09 -2.74; Si -1.40 -0.30 -5.29; Rh -1.60 1.15 -3.22"}}], "run_times": ["rev-vdW-DF2 single points on a crystal at several volumes in VASP, 2 runs (2 to 8 atoms): 395 to 872 s each on 16 vCPUs (AMD EPYC).", "RPBE single points on a crystal at several volumes in VASP, 2 runs (2 to 8 atoms): 23 to 295 s each on 16 vCPUs (AMD EPYC).", "BEEF-vdW single points on a crystal at several volumes in VASP, 2 runs (2 to 8 atoms): 395 to 846 s each on 16 vCPUs (AMD EPYC).", "r²SCAN+rVV10 single points on a crystal at several volumes in VASP, 2 runs (2 to 8 atoms): 367 to 819 s each on 16 vCPUs (AMD EPYC).", "a search with the learned potential PET-MAD, 5 runs (64 atoms): 43 to 89 s each on 16 vCPUs (AMD EPYC, Intel Xeon).", "rev-vdW-DF2 relaxation of a slab in VASP, with the learned potential PET-MAD choosing the steps, 10 runs (64 atoms): 816 to 1,751 s each on 16 vCPUs (AMD EPYC, Intel Xeon).", "rev-vdW-DF2 single point on a slab in VASP, with Bader's charges by critic2, 7 runs (64 atoms): 608 to 1,119 s each on 16 vCPUs (AMD EPYC, Intel Xeon).", "RPBE, BEEF-vdW and r²SCAN+rVV10 single points on a slab in VASP, 5 runs (64 atoms): 2,163 to 3,202 s each on 16 vCPUs (AMD EPYC).", "rev-vdW-DF2 test for spin in VASP, 5 runs (64 atoms): 1,634 to 7,223 s each on 16 vCPUs (AMD EPYC, Intel Xeon).", "rev-vdW-DF2 relaxation of a molecule, and its single points in four functionals, in VASP, 2 runs (2 to 3 atoms): 132 to 209 s each on 16 vCPUs (AMD EPYC)."]}